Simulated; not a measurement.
{"formula": "TiPt4In", "space_group": "Cmcm", "property": "electric field gradients and quadrupole couplings", "method": {"name": "r²SCAN", "program": "dft", "known_error": "These runs use's own PAW data, which differ from the ground state's."}, "notes": ["The gradients are for atoms at rest. Vzz is the tensor's principal value of largest size. A coupling is the size of eQVzz/h, for the isotope's tabulated quadrupole moment Q (Stone, IAEA, INDC(NDS)-0833, 2021). A site's number counts its element's sites in the structure's order.", "Spin–orbit coupling is left out, which can move the gradients at and beside Pt and In. In our tests it moved some heavy elements' by next to nothing, and Bi's in Bi₂Se₃ by over half."], "caution": "Some of these results are doubtful; see the notes after them.", "values": {"sites": {"Ti": {"Vzz_1e21_V_per_m2": -1.68, "asymmetry": 0.87, "isotope": "49Ti", "quadrupole_coupling_size_MHz": 10.0, "highest_NQR_line_MHz": 1.97}, "Pt1": {"Vzz_1e21_V_per_m2": -10.6, "asymmetry": 0.31, "Vzz_axis": "at 46° to its shortest bond (to Pt)"}, "Pt2": {"Vzz_1e21_V_per_m2": -7.74, "asymmetry": 0.94, "Vzz_axis": "along a"}, "Pt3": {"Vzz_1e21_V_per_m2": -20.3, "asymmetry": 0.27, "Vzz_axis": "at 70° to its shortest bond (to Ti)"}, "In": {"Vzz_1e21_V_per_m2": -15.8, "asymmetry": 0.14, "isotope": "115In", "quadrupole_coupling_size_MHz": 295, "highest_NQR_line_MHz": 49.1}}}, "structure": {"cell": {"a": 3.884, "b": 18.891, "c": 5.511}, "sites": [["Ti", "4c", 0, 0.4219, 0.25], ["Pt", "4a", 0, 0, 0], ["Pt", "4c", 0, 0.5701, 0.25], ["Pt", "8f", 0, 0.147, 0.5031], ["In", "4c", 0, 0.7286, 0.25]], "relaxed_in": "r²SCAN", "starting_structure": "a calculated one from the Alexandria database"}, "ground_state": {"method": "r²SCAN", "program": "dft", "energy_above_hull_meV_per_atom": 54, "magnetic_order": "none"}, "notes_on_the_results": {"notes": ["By Löwdin's projections in the DFT code, Pt1's d orbitals hold 8.98 electrons, and dxy + dx²−y² − (dxz + dyz)/2 − dz² is +0.01, with z along the axis of Vzz; Pt2's d orbitals hold 8.98 electrons, and dxy + dx²−y² − (dxz + dyz)/2 − dz² is +0.03, with z along the axis of Vzz; Pt3's d orbitals hold 9.02 electrons, and dxy + dx²−y² − (dxz + dyz)/2 − dz² is +0.04, with z along the axis of Vzz. These counts move charge from anions to cations, so they compare only between sites with like neighbours, and to about 0.03 electron. A positive imbalance makes Vzz more positive, but uneven p orbitals, which aren't counted, often outweigh it.", "The gradient at Pt1, Pt2 and Pt3 is what is left of large parts that cancel.", "At Ti and In, a coarser mesh of k-points may change the gradient by up to a quarter, or by 0.04 × 10²¹ V/m² where it is small.", "We haven't compared a gradient at Pt1, Pt2 and Pt3 with measurement, so the known error doesn't cover it.", "Where the asymmetry is near 1, Vzz's sign and axis say little."]}, "run_times": {"this_property": ["r²SCAN single point with electric field gradients (12 atoms, 960 k-points): 2.0 min on 4 vCPUs (Intel Xeon).", "r²SCAN single point with electric field gradients on a coarser k-mesh as a check (12 atoms, 450 k-points): 35 s on 4 vCPUs (Intel Xeon).", "r²SCAN single point (12 atoms, 450 k-points): 26 s on 16 vCPUs (Intel Xeon).", "Together these used 17 vCPU-minutes."]}}